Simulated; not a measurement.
{"material": "BiPd2O4", "space_group": "P-1 (2)", "method": "Plane-wave PAW DFT in our DFT code, on a perfect, fully ordered crystal, which may really be disordered, or stable only at another pressure or temperature. The main method, r²SCAN, relaxed it at 0 K within its space group, and searched its primitive cell for a lower electronic or magnetic state. Its Fermi surface is in r²SCAN, PBEsol, LAK (the meta-GGA of Lebeda, Aschebrock and Kümmel), HSE06 and r²SCAN with spin–orbit coupling, all from that structure and any moments, with no further search. Spin–orbit coupling is left out unless it's named. The interpolated bands were cut into sheets at a row of energies, for a thermal mean at 295 K, and Chambers's formula was summed over the electrons' semiclassical orbits on them, without magnetic breakdown. Except in any section on phonons, the scattering isn't calculated. Every state is assumed to have either the same mean free path λ or the same relaxation time, whose size then cancels from the weak-field Hall coefficient. In r²SCAN with spin–orbit coupling the sheets are the program's coarser ones, since the run with the usual ones failed. The Hall tensors for assumed scattering in r²SCAN with spin–orbit coupling, at 295 K, and any bands' parts of them, come instead from further runs, in which our own code summed the weak-field limit of Chambers's formula over the sheets' triangles, with no orbits. Those sheets were cut at the usual accuracy.", "definitions": "The Hall tensor R is that of E = (R B) × J, and is negative for electrons. Its mean is a third of its trace. The Hall density is 1/|eR|, from that mean, and counts the carriers only for a single round pocket. ρλ is the resistivity times an equal path, and its mean is that of the mean conductivity. The Hall mobility is the size of the mean R over the mean resistivity, so in an anisotropic metal it mixes directions. It's left out where the anisotropy is extreme, or puts it above the mobility for every choice of axes. The ballistic conductance is per area of the named plane. x lies along a, y in the plane of a and b, and z at right angles to both.", "tests": "Our tests, as shares of a Hall tensor's largest component (or of 0.5e-10 m³/C, if that is more), for assumed scattering: in the main method, finer meshes and sheets moved about 4,000 metals' tensors at 0 K by a median 0.3%, about one in 100 by over 10%, and the worst by 56%. Our own sum over the triangles stands in for the orbits where the usual sheets failed, where ρλ differs over tenfold between directions, or where the tensors at 0 and 295 K lie very far apart. In PBEsol, VASP with BoltzTraP2 repeated 131 cells of up to 8 atoms within a median 2.5% for equal paths and 5% for equal times, though a tenth were over about 20% off, and the worst 73%. The finer settings moved the mean transverse magnetoresistance at 100 T nm by a median 0.3% of itself and up to 20%, where it's over 0.001%. HSE06's k-mesh is twice as coarse as the others', and neither it nor the phonons' meshes were tested.", "lab_check": "Our Hall coefficients missed their lab check, which was fixed beforehand for equal paths. In 15 nonmagnetic compounds at room temperature, two of them silicides and none an aluminide, the main method's differed from the measured ones by a median 59%, with one sign wrong, and 5 of 14 elements' signs were wrong too. For equal times the compounds' differed by 57%, with no sign wrong. With the phonons' own scattering they differed by 39%, with no sign wrong, in the 14 that gave a value. Most of the measurements are of films or were read off figures, and three doubtful ones were left out. Other studies of three of our worst misses, which we looked for only afterwards, differ from those used by up to tenfold and lie nearer to ours, so these figures may overstate our errors up to twofold.", "doubts": ["Some of these results are doubtful; see the notes after them."], "with_the_phonons'_scattering": "Its phonons weren't calculated, so its stability is unchecked too.", "Hall_coefficient_at_295_K_for_assumed_scattering_1e-10_m3_C": {"r²SCAN": {"equal_mean_free_paths": {"xx": -80.0, "xy": -24.5, "xz": -2.02, "yx": -1.81, "yy": 0.326, "yz": 5.33, "zx": -0.489, "zy": 10.9, "zz": 3.61, "mean": -25.4}, "equal_relaxation_times": {"xx": -79.5, "xy": -28.4, "xz": -1.16, "yx": -1.55, "yy": -0.886, "yz": 2.75, "zx": -0.361, "zy": 10.3, "zz": -4.38, "mean": -28.3}}, "PBEsol": {"equal_mean_free_paths": {"xx": -49.0, "xy": -13.5, "xz": -5.37, "yx": -2.05, "yy": -4.28, "yz": 0.228, "zx": -1.77, "zy": 0.931, "zz": -4.01, "mean": -19.1}, "equal_relaxation_times": {"xx": -46.2, "xy": -11.6, "xz": -3.23, "yx": -0.987, "yy": 0.149, "yz": -0.465, "zx": -0.38, "zy": 4.54, "zz": -5.9, "mean": -17.3}}, "LAK": {"equal_mean_free_paths": {"xx": -125.0, "xy": -50.8, "xz": 3.25, "yx": -2.79, "yy": 6.45, "yz": 11.3, "zx": 0.431, "zy": 21.7, "zz": 13.2, "mean": -35.1}, "equal_relaxation_times": {"xx": -124.0, "xy": -53.9, "xz": 2.03, "yx": -2.26, "yy": -0.734, "yz": 7.14, "zx": -0.164, "zy": 18.0, "zz": -1.62, "mean": -42.1}}, "r²SCAN with spin–orbit coupling": {"equal_mean_free_paths": {"xx": -78.4, "xy": -21.4, "xz": -3.94, "yx": -1.9, "yy": -0.701, "yz": 5.74, "zx": -0.934, "zy": 11.3, "zz": 3.85, "mean": -25.1}, "equal_relaxation_times": {"xx": -75.5, "xy": -23.2, "xz": -2.54, "yx": -1.33, "yy": -0.733, "yz": 3.0, "zx": -0.429, "zy": 11.2, "zz": -3.73, "mean": -26.7}}}, "no_result": {"HSE06": "It has a gap, or at least no Fermi surface that could be resolved at 0 K."}, "its_mean_for_equal_paths": {"sign": "All 4 methods with a value have it negative, though they share that assumption.", "range_across_methods_1e-10_m3_C": 16.0, "as_percent_of_their_mean_size": 61.0}, "from_that_mean": {"r²SCAN": {"sign": "as of electrons", "Hall_density_1e22_per_cm3": 0.246, "Hall_density_per_atom": 0.0318, "Hall_mobility_for_each_nm_of_path_cm2_V_s": 3.8}, "PBEsol": {"sign": "as of electrons", "Hall_density_1e22_per_cm3": 0.327, "Hall_density_per_atom": 0.0421, "Hall_mobility_for_each_nm_of_path_cm2_V_s": 3.98}, "LAK": {"sign": "as of electrons", "Hall_density_1e22_per_cm3": 0.178, "Hall_density_per_atom": 0.023, "Hall_mobility_for_each_nm_of_path_cm2_V_s": 3.78}, "r²SCAN with spin–orbit coupling": {"sign": "as of electrons", "Hall_density_1e22_per_cm3": 0.249, "Hall_density_per_atom": 0.0321, "Hall_mobility_for_each_nm_of_path_cm2_V_s": 3.87}}, "by_band_in_r²SCAN_for_equal_paths": {"about": "The bands near the Fermi level, upwards in energy, but for those with next to no part. Two that a screw axis sticks together on a face of the zone count as one.", "bands": [{"percent_of_the_conductivity": 53.9, "part_of_the_mean_Hall_coefficient_1e-10_m3_C": 19.2}, {"percent_of_the_conductivity": 46.1, "part_of_the_mean_Hall_coefficient_1e-10_m3_C": -44.6}]}, "magnetoresistance": {"about": "The rise of the resistivity in a field, in % and to no finer than 0.001, for equal paths. It depends only on the field times the path. A mean is over fields and currents along x, y and z. These values have no lab check.", "transverse_mean": {"r²SCAN": {"100 T nm": 1.6, "1000 T nm": 51.0}, "PBEsol": {"100 T nm": 1.4, "1000 T nm": 48.0}, "LAK": {"100 T nm": 1.8, "1000 T nm": 52.0}, "r²SCAN with spin–orbit coupling": {"100 T nm": 1.5, "1000 T nm": 51.0}}, "longitudinal_mean": {"r²SCAN": {"100 T nm": 0.9, "1000 T nm": 22.0}, "PBEsol": {"100 T nm": 0.85, "1000 T nm": 24.0}, "LAK": {"100 T nm": 0.93, "1000 T nm": 20.0}, "r²SCAN with spin–orbit coupling": {"100 T nm": 0.76, "1000 T nm": 22.0}}, "in_r²SCAN_at_100_T_nm": {"field along x": {"current along x": 0.2, "current along y": 1.2, "current along z": 0.85}, "field along y": {"current along x": 1.9, "current along y": 1.6, "current along z": 2.7}, "field along z": {"current along x": 1.0, "current along y": 2.0, "current along z": 0.89}}}, "Fermi_surface": {"r²SCAN": {"rho_lambda_1e-16_ohm_m2": {"xx": 36.0, "xy": 5.32, "xz": 1.68, "yx": 5.32, "yy": 263.0, "yz": -81.8, "zx": 1.68, "zy": -81.8, "zz": 109.0, "mean": 66.8}, "mean_speed_1e5_m_s": 1.68, "ballistic_conductance_1e15_S_m2": {"(001)": 0.0885, "(100)": 0.148, "(010)": 0.0778, "(110)": 0.115, "(101)": 0.128, "(011)": 0.0917, "(111)": 0.113}}, "PBEsol": {"rho_lambda_1e-16_ohm_m2": {"xx": 25.8, "xy": 1.02, "xz": 2.88, "yx": 1.02, "yy": 202.0, "yz": -64.6, "zx": 2.88, "zy": -64.6, "zz": 80.4, "mean": 48.0}, "mean_speed_1e5_m_s": 1.97, "ballistic_conductance_1e15_S_m2": {"(001)": 0.123, "(100)": 0.206, "(010)": 0.108, "(110)": 0.16, "(101)": 0.179, "(011)": 0.128, "(111)": 0.158}}, "LAK": {"rho_lambda_1e-16_ohm_m2": {"xx": 51.5, "xy": 12.8, "xz": 0.0319, "yx": 12.8, "yy": 317.0, "yz": -90.8, "zx": 0.0319, "zy": -90.8, "zz": 141.0, "mean": 92.7}, "mean_speed_1e5_m_s": 1.49, "ballistic_conductance_1e15_S_m2": {"(001)": 0.0648, "(100)": 0.105, "(010)": 0.0569, "(110)": 0.0823, "(101)": 0.092, "(011)": 0.0668, "(111)": 0.0813}}, "r²SCAN with spin–orbit coupling": {"rho_lambda_1e-16_ohm_m2": {"xx": 34.7, "xy": 3.5, "xz": 2.25, "yx": 3.5, "yy": 276.0, "yz": -87.6, "zx": 2.25, "zy": -87.6, "zz": 108.0, "mean": 64.8}, "mean_speed_1e5_m_s": 1.68, "ballistic_conductance_1e15_S_m2": {"(001)": 0.0917, "(100)": 0.153, "(010)": 0.08, "(110)": 0.119, "(101)": 0.133, "(011)": 0.095, "(111)": 0.117}}}, "at_0_K": {"Hall_coefficient_1e-10_m3_C": {"r²SCAN": {"equal_mean_free_paths": {"xx": -78.8, "xy": -30.3, "xz": 3.56, "yx": -1.61, "yy": 14.1, "yz": 5.04, "zx": -0.194, "zy": 11.1, "zz": 14.9, "mean": -16.6}, "equal_relaxation_times": {"xx": -87.2, "xy": -42.9, "xz": 5.97, "yx": -2.92, "yy": -3.49, "yz": 2.28, "zx": -1.19, "zy": 8.68, "zz": -7.68, "mean": -32.8}}, "PBEsol": {"equal_mean_free_paths": {"xx": -50.0, "xy": -15.3, "xz": -2.15, "yx": -2.07, "yy": -5.86, "yz": -2.7, "zx": -1.21, "zy": -3.0, "zz": -9.99, "mean": -21.9}, "equal_relaxation_times": {"xx": -48.3, "xy": -14.8, "xz": -1.02, "yx": -1.36, "yy": -1.89, "yz": -1.66, "zx": -0.604, "zy": 2.4, "zz": -9.08, "mean": -19.7}}, "LAK": {"equal_mean_free_paths": {"xx": -124.0, "xy": -94.4, "xz": 31.6, "yx": -4.12, "yy": 49.9, "yz": 21.9, "zx": 3.65, "zy": 31.5, "zz": 78.1, "mean": 1.3}, "equal_relaxation_times": {"xx": -159.0, "xy": -124.0, "xz": 34.1, "yx": -9.35, "yy": -4.74, "yz": 8.22, "zx": 1.72, "zy": 18.4, "zz": -4.32, "mean": -55.9}}, "HSE06": "It has a gap, or at least no Fermi surface that could be resolved at 0 K.", "r²SCAN with spin–orbit coupling": {"equal_mean_free_paths": {"xx": -76.9, "xy": -27.9, "xz": 2.38, "yx": -1.94, "yy": 11.7, "yz": 5.27, "zx": -0.494, "zy": 11.8, "zz": 13.1, "mean": -17.4}, "equal_relaxation_times": {"xx": -83.4, "xy": -34.5, "xz": 3.06, "yx": -2.42, "yy": -2.67, "yz": 3.62, "zx": -1.4, "zy": 11.3, "zz": -5.38, "mean": -30.5}}}, "largest_change_of_a_component_with_finer_meshes_and_sheets_in_r²SCAN": {"equal_mean_free_paths": {"1e-10_m3_C": 0.17, "percent_of_the_largest_component": 0.2}, "equal_relaxation_times": {"1e-10_m3_C": 0.18, "percent_of_the_largest_component": 0.2}}}, "copper_calculated_likewise": {"Hall_coefficient_at_295_K_1e-10_m3_C": {"with_the_phonons'_scattering": {"r²SCAN": -0.399, "PBEsol": -0.389, "RPBE": -0.477}, "equal_mean_free_paths": {"r²SCAN": -0.357, "PBEsol": -0.358, "LAK": -0.35, "HSE06": -0.375}, "equal_relaxation_times": {"r²SCAN": -0.452, "PBEsol": -0.453, "LAK": -0.444, "HSE06": -0.472}}, "transverse_magnetoresistance_at_100_T_nm_percent": {"r²SCAN": 0.027, "PBEsol": 0.027, "LAK": 0.027, "HSE06": 0.028}}, "structure_in_r²SCAN": {"conventional_cell": {"lengths_A": [5.7333, 6.0696, 6.4388], "angles_deg": [114.57, 95.97, 111.51]}, "primitive_vectors_A": [[5.7333, 0.0, 0.0], [-2.2257, 5.6468, 0.0], [-0.6695, -3.1419, 5.5801]], "fractional_sites": [["Bi", 0.3595, 0.741, 0.6488], ["Bi", 0.6405, 0.259, 0.3512], ["Pd", 0.0, 0.0, 0.0], ["Pd", 0.0, 0.0, 0.5], ["Pd", 0.0, 0.5, 0.0], ["Pd", 0.5, 0.5, 0.0], ["O", 0.017, 0.3677, 0.2444], ["O", 0.983, 0.6323, 0.7556], ["O", 0.1409, 0.8961, 0.2273], ["O", 0.8591, 0.1039, 0.7727], ["O", 0.3354, 0.3615, 0.6462], ["O", 0.6646, 0.6385, 0.3538], ["O", 0.3747, 0.1457, 0.9916], ["O", 0.6253, 0.8543, 0.0084]]}, "notes_on_the_results": {"doubts": ["It has a gap, or nearly one, in HSE06, so it may be no metal. A hybrid's coarse mesh can open a false gap.", "For a field along at least one axis, the Hall coefficient's sign depends on the scattering.", "In r²SCAN its ρλ differs 8.4-fold between directions, so a polycrystal's Hall coefficient can lie far from this mean."]}, "run_times": ["relaxation of the crystal in our DFT code, with no result as it ran out of memory: 536 s on 32 vCPUs (AMD EPYC).", "r²SCAN relaxation of the crystal, with a search for lower electronic states, in our DFT code (14 atoms): 1,187 s on 60 vCPUs (Intel Xeon).", "r²SCAN Fermi sheets at 295 K, with their orbits in a magnetic field, in our DFT code (14 atoms): 206 s on 16 vCPUs (AMD EPYC).", "r²SCAN Fermi sheets at 0 K, with their orbits in a magnetic field, in our DFT code, 2 runs (14 atoms): 260 to 625 s each on 16 vCPUs (Intel Xeon).", "PBEsol Fermi sheets at 295 K, with their orbits in a magnetic field, in our DFT code (14 atoms): 221 s on 16 vCPUs (Intel Xeon).", "PBEsol Fermi sheets at 0 K, with their orbits in a magnetic field, in our DFT code (14 atoms): 150 s on 16 vCPUs (Intel Xeon).", "LAK Fermi sheets at 295 K, with their orbits in a magnetic field, in our DFT code (14 atoms): 110 s on 16 vCPUs (AMD EPYC).", "LAK Fermi sheets at 0 K, with their orbits in a magnetic field, in our DFT code (14 atoms): 87 s on 16 vCPUs (AMD EPYC).", "HSE06 Fermi sheets at 295 K, with their orbits in a magnetic field, in our DFT code (14 atoms): 1,257 s on 16 vCPUs (Intel Xeon).", "HSE06 Fermi sheets at 0 K, with their orbits in a magnetic field, in our DFT code (14 atoms): 878 s on 16 vCPUs (AMD EPYC).", "r²SCAN with spin–orbit coupling Fermi sheets at 295 K, with their orbits in a magnetic field, in our DFT code, in which at least one calculation stopped for want of memory, 2 runs: 192 to 268 s each on 16 vCPUs (AMD EPYC).", "r²SCAN with spin–orbit coupling Fermi sheets at 295 K, with their orbits in a magnetic field, in our DFT code (14 atoms): 301 s on 32 vCPUs (AMD EPYC 9755).", "r²SCAN with spin–orbit coupling Fermi sheets at 0 K, with their orbits in a magnetic field, in our DFT code, in which at least one calculation stopped for want of memory: 575 s on 16 vCPUs (Intel Xeon).", "r²SCAN with spin–orbit coupling Fermi sheets at 0 K, with their orbits in a magnetic field, in our DFT code (14 atoms): 252 s on 32 vCPUs (AMD EPYC).", "r²SCAN with spin–orbit coupling Fermi sheets at 295 K, for the sum over their triangles, in our DFT code, in which at least one calculation stopped for want of memory: 344 s on 16 vCPUs (Intel Xeon).", "r²SCAN with spin–orbit coupling Fermi sheets at 295 K, for the sum over their triangles, in our DFT code, in which at least one calculation stopped for want of memory (14 atoms): 784 s on 32 vCPUs (Intel Xeon).", "r²SCAN with spin–orbit coupling Fermi sheets at 295 K, for the sum over their triangles, in our DFT code (14 atoms): 848 s on 32 vCPUs (AMD EPYC)."]}